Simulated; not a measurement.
{"formula": "SrPdF6", "space_group": "R-3", "property": "band gap under pressure", "method": {"name": "r²SCAN, from cells of slightly less and more volume with the shape and atoms relaxed, at 0 K", "program": "dft", "known_error": "In our tests of r²SCAN on nine mostly stiff crystals without moments, the gap's dE/d ln V was on average 1.0 eV from the measured one and its dE/dP 7 meV per GPa, though a soft crystal's error per GPa can be many times that."}, "notes": ["The remaining notes are on the crystal's structure and ground state.", "In our tests on compounds of Rh, Ir, Pd, Pt or Au with oxygen or a halogen, the gap in r²SCAN was typically 30 to 50% narrower than HSE06's, which may itself be too wide."], "caution": "Some of these results are doubtful; see the notes after them.", "structure": {"cell": {"a": 5.281, "c": 15.099}, "sites": [["Sr", "3a", 0, 0, 0], ["Pd", "3b", 0, 0, 0.5], ["F", "18f", 0.0352, 0.3088, 0.4254]], "relaxed_in": "r²SCAN", "starting_structure": "a calculated one, made by putting other elements into a structure from the Materials Project or the Crystallography Open Database and relaxing it with the learned potential PET-OMat"}, "values": {"gap_slope_with_pressure_meV_per_GPa": -20.0, "gap_slope_with_log_volume_eV": 0.39, "least_direct_gap_slope_with_log_volume_eV": 0.0, "hydrostatic_bulk_modulus_GPa": 19.4}, "ground_state": {"method": "r²SCAN", "program": "dft", "energy_above_hull_meV_per_atom": 37, "band_gap_eV": 2.72, "magnetic_order": "none"}, "notes_on_the_results": {"notes": ["With 2% less and more volume (steps of 0.02 in ln V), and the shape and atoms relaxed, the pressure changes by +0.44 and −0.34 GPa, which is a bulk modulus of 19.4 GPa. Each 1% of volume changes a by 0.43% and c by 0.14%.", "The r²SCAN gap changes by −8 meV when squeezed and by +8 meV when stretched, so dE/d ln V is 0.39 eV and dE/dP is −20.0 meV per GPa.", "The least direct gap changes by 0 meV when squeezed and by 0 meV when stretched, so its dE/d ln V is 0.00 eV and its dE/dP is 0.2 meV per GPa.", "A slope of under 1 eV in the volume is within the method's error, so even its sign is unsure.", "The remaining notes are on the crystal's structure and ground state.", "The crystal lies 37 meV per atom above another structure of this formula, one built by analogy with a form of BaIrF₆, in space group R-3 too but with its atoms arranged differently."]}, "run_times": {"this_property": ["r²SCAN relaxation in a fixed cell, 7 runs (8 atoms, 7×7×7 k-mesh): from 5 s (1 step) to 10 s (4 steps) on 16 vCPUs (AMD EPYC), summing to 50 s.", "r²SCAN single point with band energies, 3 runs (8 atoms, bands at 52 k-points): from 9 s to 12 s (both of those: 98 k-points) on 4 vCPUs (AMD EPYC), summing to 32 s.", "Together these used 15 vCPU-minutes."]}}